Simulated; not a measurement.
{"formula": "As2O5", "space_group": "P4_12_12", "property": "point defect", "of": {"defect": "interstitial H"}, "method": {"name": "HSE06 supercell at one k-point, with the atoms held where r²SCAN left them after a search in PBEsol, and corrected for its size", "program": "VASP 6.6.1, with our DFT code for the band gap and the permittivities, and pydefect 0.10.1 for the correction"}, "notes": ["Charges from +1 to −1 were calculated, in a supercell of 84 atoms whose images lie 9.8 Å apart. There, at one mean-value k-point, away from Γ, VASP relaxed eleven defect structures with PBEsol, and then, with r²SCAN, the best at each charge that the defect held. A relaxation stops, often at its first step in the second functional, once it is predicted to gain under 4 meV more in the first or 8 meV in the second, and that gain is counted. One that runs out of steps may have up to 50 meV left. The size correction (after Kumagai and Oba) uses a static permittivity of 8.1 to 10.7 by axis.", "Only its likeliest places were calculated, so a lower one may have been missed. Only the nearest neighbours are listed, so longer bonds may be left out.", "The remaining notes are on the crystal's structure and ground state.", "A measured crystal that otherwise matches it is reported with a distortion to a lower symmetry, which the calculated one lacks.", "The gap in r²SCAN is typically 20 to 30% too narrow, by our tests."], "caution": "Some of these results are doubtful; see the notes after them.", "values": {"host_band_gap_eV": 3.69, "stable_charges": [1, 0], "further_charges_may_be_stable": true, "transition_levels": [{"charges": "+1/0", "above_valence_band_eV": null, "below_conduction_band_eV": null}]}, "structure": {"cell": {"a": 8.609, "c": 4.634}, "sites": [["As", "4a", 0.0978, 0.0978, 0], ["As", "4a", 0.7159, 0.7159, 0], ["O", "4a", 0.4444, 0.4444, 0], ["O", "8b", 0.0244, 0.7552, 0.6742], ["O", "8b", 0.1554, 0.264, 0.7692]], "relaxed_in": "r²SCAN", "starting_structure": "a measured one from the Crystallography Open Database"}, "ground_state": {"method": "r²SCAN", "program": "our DFT code", "energy_above_hull_meV_per_atom": 0, "magnetic_order": "none"}, "notes_on_the_results": {"notes": ["VASP then ran HSE06 on two of the defect's structures and on the perfect cell, with the atoms held. Those are the states that were stable in r²SCAN or might become so, and the hybrid hasn't tested any other charge. The valence-band top is the perfect cell's highest level, moved by r²SCAN's step from its k-point to the true top, and the gap of 3.7 eV is HSE06's by our DFT code.", "As the Fermi level rises through the gap, the defect's charge goes from +1 to 0. (+1/0) isn't settled: at a charge of 0, the study in r²SCAN, with self-interaction taken out, traps its electron, and the hybrid binds it less than that study does, and by under 0.6 eV if at all, on a structure from that study. It isn't known whether the defect can turn negative.", "Counting from the valence-band top, the study from r²SCAN's energies, in the same gap, has (+1/0) at 3.30 eV. That study's energy at a charge of 0 isn't plain r²SCAN's, whose self-interaction tends to spread a carrier. The trapped electron's energy is taken from its orbital, as calculated in the same structure without that carrier. Not all of that study's levels are settled.", "At a charge of +1, it has 1 O at 1.00 Å.", "With self-interaction taken out, the study in r²SCAN traps an electron 0.39 eV from the conduction-band bottom, at a charge of 0. Methods can differ by half an eV or more on such a carrier, even on one structure.", "These further numbers aren't settled. A state at a charge of 0 isn't counted, since a carrier is bound less than in r²SCAN with its self-interaction taken out. If it is counted, then by HSE06's own states, at +1 and 0, (+1/0) lies 0.16 eV inside the conduction band.", "No starting structure put a second electron into the first one's distortion, so a state with two may lie lower than any here, which would deepen its level or add one.", "HSE06 often makes so wide a gap too narrow, by a few tenths of an eV or, in the widest, by over 2 eV, so levels may lie further from one edge or both than is given, and one just inside the true gap may be missed."], "on_the_method": {"known_error": "This sort of defect wasn't checked systematically, but donors' levels deeper than 0.1 eV were 0.3 eV from measured ones on average, and anion vacancies' 0.5 eV."}}, "run_times": {"this_property": ["Our DFT code, r²SCAN single point (28 atoms, 24 k-points): 13 s on 4 vCPUs (AMD EPYC).", "Our DFT code, HSE06 single point (28 atoms, 45 k-points): 75 s on 16 vCPUs (AMD EPYC).", "Our DFT code, r²SCAN single point with band energies (28 atoms, 64 k-points, bands at 4 k-points): 26 s on 4 vCPUs (AMD EPYC).", "Our DFT code, r²SCAN DFPT Γ-point phonons, permittivity and Born charges with their ground state (28 atoms, 54 k-points, further k-points of its own for the field's response): 1.9 min on 16 vCPUs (AMD EPYC).", "pydefect, finite-size charge corrections, 16 runs: 2 to 5 s each on 4 vCPUs, summing to 37 s.", "Its runs, timed or not, include those on the perfect crystal, and the semilocal search for the defect's structures."]}}